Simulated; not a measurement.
{"material": "amorphous Si₃₇S₆₃", "family": "selector and phase-change alloys", "design": {"base": "S", "second": "Si", "second_percent": 37, "third": null, "third_percent": 0, "fourth": null, "fourth_percent": 0}, "nominal_atomic_percent": {"S": 63.0, "Si": 37.0}, "method": "One cell of this glass, which learned potentials quenched from the melt and DFT then relaxed. One cell's values scatter about the glass's. The melts were cooled under a load, which was chosen to bring six trial glasses near their measured densities. So fast a quench leaves more disorder than a real glass has, and the composition may really crystallise or unmix. VASP then calculated the cells in r²SCAN+rVV10 at one k-point, without spin. A cell counts as relaxed if no force is over 0.15 eV/Å. A learned potential proposes how the ions follow a strain or a field, and directions in which it slides are pinned. That can leave one cell's modulus a fifth too high. The moduli are Voigt's averages, an upper bound. Neighbours are counted within 0.4 Å of the sum of their covalent radii but not across four-membered rings, and their means are over the atoms. The mean bond length averages each kind of bond's median. The formation energy is from the elements' crystals and molecules, whose runs had their own cutoff and k-meshes, with no correction. The electrons' responses are plain r²SCAN's. The spectrum is of independent electrons on a finer mesh, with the empty bands raised by HSE06's shift. Tauc's line is fitted where α is 100,000 to 400,000 per cm. The index is at 1550 nm, from that spectrum alone. The index leaves out the defects' absorption, below the Tauc gap or under 0.25 eV in r²SCAN. A nearly gapless cell's index can be a fifth from the others'.", "check_against_measurements": {"summary": "Against measurements on chalcogenide films and glasses, this method's mean error, and its root-mean-square error in a change, were: density 3% low and 4% (32 cases, and 1 with no value); Young's modulus 14% low and 20% (32 cases); index 7% high and 11% (18 cases); dielectric constant κ 4% high and 24% (8 cases, and 2 with no value); Tauc gap 22% low and 29% (27 cases). Over amorphous materials of all sorts, they were 1% high and 2% for 50 bond lengths, and 1% high and 13% for 53 coordination numbers. Between like materials the Tauc gap did no better than predicting no change. There were too few cases to judge dielectric constant κ. No formation energy or thermal conductivity was compared.", "properties": {"density": {"bar": "met", "least_change_taken_as_resolved": "10%"}, "Young's modulus": {"bar": "missed, with an error in a change of 20%, against a bar of 13% and 44% for predicting no change", "least_change_taken_as_resolved": "22%"}, "refractive index": {"bar": "missed, with an error in a change of 11%, against a bar of 3.5% and 22% for predicting no change", "least_change_taken_as_resolved": "13%"}, "mean bond length": {"bar": "missed, with an error in a change of 2.7% among films, against a bar of 2% and 22% for predicting no change", "least_change_taken_as_resolved": "4%"}, "mean coordination number": {"bar": "missed, with an error in a change of 13% (15% among films), against a bar of 10% and 69% for predicting no change", "least_change_taken_as_resolved": "17%"}}, "failed": {"Tauc gap, between like materials": "an error in a change of 29%, against a bar of 9% and 24% for predicting no change"}}, "atoms_in_the_cell": {"S": 63, "Si": 37}, "density_g_per_cm3": 1.708, "youngs_modulus_gpa": 14.56, "mean_coordination": 2.76, "mean_bond_length_angstrom": 2.159, "formation_energy_ev_per_atom": -0.536, "static_dielectric_constant": 4.795, "refractive_index": 1.898, "tauc_gap_ev": 3.207, "bulk_modulus_gpa": 10.33, "shear_modulus_gpa": 5.755, "electronic_dielectric_constant": 3.67, "hse06_gap_between_levels_at_gamma_ev": 1.446, "failures": [], "structure_from_the_learned_potential": {"cubic_cell_side_angstrom": 14.266, "positions_angstrom": {"S": [[2.514, 5.703, 12.001], [10.762, 0.641, 6.602], [3.176, 0.756, 10.535], [2.565, 2.967, 1.731], [5.969, 4.992, 11.158], [2.945, 13.114, 5.914], [8.611, 4.92, 13.627], [2.749, 14.112, 2.89], [12.423, 9.374, 5.21], [11.621, 3.775, 8.839], [0.611, 2.71, 11.619], [2.1, 0.422, 13.856], [1.88, 11.958, 11.897], [3.413, 11.845, 8.99], [12.141, 3.028, 4.277], [0.489, 11.799, 0.697], [0.403, 7.402, 7.311], [4.066, 8.845, 6.968], [9.018, 3.874, 6.56], [0.515, 7.937, 3.525], [1.039, 10.547, 6.686], [1.197, 4.564, 4.341], [13.782, 1.264, 1.715], [6.346, 11.481, 6.775], [12.323, 9.746, 1.854], [8.133, 12.112, 1.336], [6.292, 9.106, 1.388], [1.867, 2.267, 10.021], [12.069, 12.024, 7.553], [3.941, 6.714, 3.939], [9.967, 7.869, 7.334], [8.772, 12.904, 8.726], [3.252, 5.369, 7.172], [6.954, 8.731, 8.878], [11.754, 5.21, 11.997], [3.09, 2.248, 6.402], [5.349, 5.901, 14.23], [10.059, 12.804, 12.503], [7.304, 0.789, 6.259], [12.88, 8.534, 12.804], [13.203, 13.816, 12.472], [9.345, 11.84, 5.3], [6.81, 8.368, 5.248], [3.934, 2.903, 12.94], [8.854, 5.176, 9.866], [2.736, 8.524, 1.098], [4.446, 11.741, 0.874], [0.439, 1.085, 5.313], [14.234, 12.191, 4.016], [6.984, 11.206, 12.723], [11.409, 12.962, 2.005], [7.235, 7.928, 12.105], [14.234, 3.811, 7.216], [8.807, 1.739, 9.365], [0.581, 13.472, 8.761], [9.619, 9.476, 13.999], [3.703, 9.98, 3.851], [12.323, 6.073, 5.062], [5.92, 3.276, 8.322], [14.105, 9.785, 10.16], [5.906, 3.818, 5.107], [11.109, 6.691, 0.806], [1.256, 4.111, 0.574]], "Si": [[11.272, 7.57, 9.054], [13.173, 10.336, 6.952], [2.537, 8.136, 3.188], [10.245, 6.201, 13.129], [7.125, 2.897, 6.592], [12.353, 10.094, 11.384], [4.405, 4.921, 12.571], [2.184, 13.162, 10.141], [12.406, 13.336, 3.905], [1.87, 3.982, 6.293], [4.319, 9.795, 1.712], [9.321, 8.169, 12.191], [13.677, 7.663, 5.444], [4.738, 8.334, 5.038], [13.552, 4.324, 5.242], [1.876, 12.272, 7.564], [9.522, 3.589, 8.605], [1.441, 13.67, 4.513], [11.105, 12.923, 5.843], [8.463, 11.437, 7.211], [10.337, 9.25, 10.392], [4.555, 3.734, 6.78], [1.613, 1.079, 1.57], [0.783, 13.124, 13.306], [6.441, 11.072, 0.52], [10.98, 5.445, 10.001], [6.132, 9.415, 7.073], [12.623, 11.644, 0.837], [8.965, 9.434, 8.411], [2.004, 3.782, 12.843], [12.078, 12.016, 12.815], [8.858, 11.562, 13.663], [8.91, 0.464, 7.648], [6.927, 5.932, 12.803], [13.228, 1.249, 3.798], [13.258, 8.653, 8.498], [11.651, 8.64, 0.233]]}}, "structure_relaxed_by_dft": {"cubic_cell_side_angstrom": 14.38, "positions_angstrom": {"S": [[2.598, 5.624, 12.197], [10.769, 0.636, 6.538], [3.203, 0.518, 10.84], [2.754, 2.786, 1.822], [6.01, 5.124, 11.146], [2.861, 13.247, 6.195], [8.785, 5.055, 13.444], [2.735, 14.079, 3.106], [12.481, 9.489, 5.369], [11.694, 4.121, 8.67], [0.774, 2.575, 11.915], [2.136, 0.236, 14.135], [1.928, 11.835, 12.193], [3.377, 11.784, 9.184], [12.265, 3.042, 4.35], [0.488, 11.818, 0.971], [0.27, 7.499, 7.425], [3.93, 8.982, 6.798], [9.077, 3.945, 6.477], [0.467, 8.178, 3.585], [0.982, 10.639, 6.821], [1.179, 4.633, 4.236], [13.99, 1.263, 1.877], [6.24, 11.634, 6.686], [12.175, 9.841, 2.108], [8.255, 12.025, 1.392], [6.25, 9.116, 1.293], [1.94, 2.044, 10.292], [12.153, 12.206, 7.593], [3.856, 6.854, 3.821], [9.9, 8.102, 7.344], [8.723, 13.056, 8.684], [3.308, 5.476, 7.02], [6.725, 8.77, 8.749], [11.891, 5.464, 11.841], [3.129, 2.351, 6.283], [5.55, 5.992, 14.232], [10.297, 12.887, 12.847], [7.329, 0.868, 6.247], [13.552, 8.774, 13.509], [13.397, 13.671, 12.726], [9.376, 11.895, 5.342], [6.734, 8.538, 5.14], [4.161, 2.896, 13.094], [8.876, 5.263, 9.78], [2.66, 8.681, 1.003], [4.563, 11.837, 0.775], [0.416, 1.08, 5.484], [14.277, 12.296, 4.221], [7.177, 11.26, 12.838], [11.584, 13.117, 2.032], [7.446, 8.059, 12.033], [0.038, 3.948, 7.161], [8.965, 1.846, 9.296], [0.54, 13.398, 9.104], [9.88, 9.513, 14.045], [3.672, 10.117, 3.717], [12.451, 6.167, 5.018], [5.96, 3.392, 8.237], [14.179, 9.551, 10.423], [5.969, 3.865, 5.014], [11.198, 6.704, 0.677], [1.499, 3.991, 0.704]], "Si": [[11.142, 7.923, 9.116], [13.235, 10.451, 7.12], [2.472, 8.313, 3.102], [10.397, 6.407, 13.041], [7.181, 2.982, 6.526], [12.411, 9.678, 11.756], [4.565, 4.942, 12.66], [2.176, 13.038, 10.43], [12.474, 13.447, 3.966], [1.912, 4.086, 6.18], [4.315, 9.895, 1.581], [9.583, 8.434, 12.098], [13.752, 7.785, 5.524], [4.674, 8.465, 4.91], [13.681, 4.424, 5.202], [1.822, 12.288, 7.808], [9.616, 3.725, 8.521], [1.395, 13.743, 4.732], [11.115, 13.002, 5.879], [8.333, 11.539, 7.211], [10.324, 9.765, 10.373], [4.606, 3.825, 6.672], [1.688, 0.939, 1.723], [0.827, 13.01, 13.614], [6.556, 11.093, 0.491], [10.975, 5.731, 9.905], [6.013, 9.542, 6.961], [12.72, 11.613, 0.967], [8.748, 9.541, 8.461], [2.209, 3.704, 13.054], [12.232, 11.835, 13.002], [9.035, 11.564, 13.827], [8.934, 0.503, 7.621], [7.074, 6.103, 12.729], [13.362, 1.252, 3.94], [13.251, 8.758, 8.666], [11.914, 8.672, 0.389]]}}, "run_times": ["melt and quench on a learned NEP in LAMMPS, and an anneal on PET-MAD-S 1.6, 6 runs (100 atoms): 982 to 1,131 s each on 4 vCPUs (AMD EPYC).", "r²SCAN+rVV10 relaxation in VASP, 6 runs (100 atoms): 854 to 3,377 s each on 16 vCPUs (AMD EPYC, Intel Xeon).", "r²SCAN response to a field in VASP, 4 runs (100 atoms): 1,122 to 2,277 s each on 16 vCPUs (AMD EPYC, Intel Xeon).", "r²SCAN+rVV10 force constants in VASP, 4 runs (100 atoms): 846 to 1,469 s each on 16 vCPUs (AMD EPYC, Intel Xeon).", "r²SCAN+rVV10 elastic constants in VASP, 5 runs (100 atoms): 1,137 to 2,058 s each on 16 vCPUs (AMD EPYC, Intel Xeon).", "HSE06 levels in VASP, 4 runs (100 atoms): 132 to 207 s each on 16 vCPUs (AMD EPYC, Intel Xeon).", "r²SCAN optical spectrum in VASP, 4 runs (100 atoms): 349 to 702 s each on 16 vCPUs (AMD EPYC, Intel Xeon).", "r²SCAN+rVV10 elastic constants in VASP, with no result: 1,748 s on 16 vCPUs (AMD EPYC)."]}